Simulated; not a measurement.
{"formula": "ScCo2RhC", "space_group": "P4/mmm", "property": "electric field gradients and quadrupole couplings", "method": {"name": "r²SCAN", "program": "dft", "known_error": "In our tests on 74 crystals, none a known magnet or with a U, 83 quadrupole couplings lay typically 10% from the measured ones, but small ones can be far off, and in four salts with nearly degenerate d orbitals Fe's Mössbauer splittings were mostly 1.6 to 3 times too large."}, "notes": ["The gradients are for atoms at rest. Vzz is the tensor's principal value of largest size. A coupling is the size of eQVzz/h, for the isotope's tabulated quadrupole moment Q (Stone, IAEA, INDC(NDS)-0833, 2021).", "The gradients are those of the magnetic state, whose order, uneven filling of the orbitals or slight distortion can give a site a gradient or an asymmetry that the structure's symmetry forbids. Where it makes a site's atoms differ, the largest is given. An NQR line leaves out the hyperfine field of that order, which would split it.", "The remaining notes are on the crystal's structure and ground state.", "r²SCAN puts the magnetic metals Cr, Fe and Co too low in energy beside many of their compounds, so one that has been made can seem unstable, most of all where that element is among its competing phases.", "r²SCAN can give a metal moments that are too large, or that the real one lacks, and can choose the wrong order."], "caution": "Some of these results are doubtful; see the notes after them.", "structure": {"cell": {"a": 3.823, "c": 4.125}, "sites": [["Sc", "1a", 0, 0, 0], ["Co", "2e", 0, 0.5, 0.5], ["Rh", "1c", 0.5, 0.5, 0], ["C", "1d", 0.5, 0.5, 0.5]], "relaxed_in": "r²SCAN", "starting_structure": "a calculated one from the Alexandria database"}, "values": {"sites": {"Sc": {"Vzz_1e21_V_per_m2": 0.83, "asymmetry": 0.0, "Vzz_axis": "along c", "isotope": "45Sc", "quadrupole_coupling_size_MHz": 4.4, "highest_NQR_line_MHz": 0.942}, "Co": {"Vzz_1e21_V_per_m2": -2.21, "asymmetry": 0.88, "isotope": "59Co", "quadrupole_coupling_size_MHz": 22.4, "highest_NQR_line_MHz": 4.4}, "Rh": {"Vzz_1e21_V_per_m2": -5.78, "asymmetry": 0.0}, "C": {"Vzz_1e21_V_per_m2": 0.27, "asymmetry": 0.0}}}, "ground_state": {"method": "r²SCAN", "program": "dft", "energy_above_hull_meV_per_atom": 150, "magnetic_order": "antiferromagnetic"}, "notes_on_the_results": {"notes": ["At Co, Rh and C, a coarser mesh of k-points may change the gradient by up to a quarter, or by 0.04 × 10²¹ V/m² where it is small.", "Where the asymmetry is near 1, Vzz's sign and axis say little."]}, "run_times": {"this_property": ["r²SCAN single point with electric field gradients, 2 runs (5 atoms, spin-polarised): 35 s (3,042 k-points) and 52 s (6,300 k-points) on 16 vCPUs (AMD EPYC)."]}}